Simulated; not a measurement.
{"material": "amorphous B₃₀Si₂₆Mg₂₄P₂₀ oxide", "family": "silicate glasses and oxynitrides", "design": {"base": "Si", "second": "B", "second_percent": 30, "third": "P", "third_percent": 20, "fourth": "Mg", "fourth_percent": 24, "nitrogen": 0}, "nominal_atomic_percent": {"B": 11.07, "Mg": 8.86, "O": 63.1, "P": 7.38, "Si": 9.59}, "method": "One cell of this glass, which learned potentials quenched from the melt and DFT then relaxed. One cell's values scatter about the glass's. Springs kept the hot anions from pairing. So fast a quench leaves more disorder than a real glass has, and the composition may really crystallise or unmix. VASP then calculated the cells in r²SCAN+rVV10 at one k-point, without spin. A cell counts as relaxed if no force is over 0.15 eV/Å. A learned potential proposes how the ions follow a strain or a field, and directions in which it slides are pinned. That can leave one cell's modulus a fifth too high. The moduli are Voigt's averages, an upper bound. Neighbours are counted within 1.32 times the cation's usual distance to its three nearest anions, and their means are over the cations. The mean bond length averages each kind of bond's median. The formation energy is from the elements' crystals and molecules, whose runs had their own cutoff and k-meshes, with no correction. The electrons' responses are plain r²SCAN's. The spectrum is of independent electrons on a finer mesh, with the empty bands raised by HSE06's shift. Tauc's line is fitted where α is 30,000 to 200,000 per cm, and no gap is given where it ends well below the cells' lowest transitions. The index is at 633 nm, from ε∞ in a finite field, with that spectrum's dispersion.", "check_against_measurements": {"summary": "Against measurements on dense films and bulk glasses of oxides and oxynitrides, this method's mean error, and its root-mean-square error in a change, were: density 1% low and 5% (45 cases); Young's modulus 18% low and 21% (29 cases); index 1% high and 3% (34 cases); dielectric constant κ 3% low and 37% (76 cases); Tauc gap 13% low and 23% (31 cases, and 1 with no value). Over amorphous materials of all sorts, they were 1% high and 2% for 50 bond lengths, and 1% high and 13% for 53 coordination numbers. No formation energy or thermal conductivity was compared.", "properties": {"density": {"bar": "met", "least_change_taken_as_resolved": "12%"}, "Young's modulus": {"bar": "missed, with an error in a change of 21% (23% among films), against a bar of 11% and 64% for predicting no change", "least_change_taken_as_resolved": "26%"}, "refractive index": {"bar": "missed, with an error in a change of 4.1% among films, against a bar of 3.5% and 19% for predicting no change", "least_change_taken_as_resolved": "7%"}, "dielectric constant κ": {"bar": "missed, with an error in a change of 37% (45% among films), against a bar of 15% and 90% for predicting no change", "least_change_taken_as_resolved": "57%"}, "Tauc gap": {"bar": "missed, with an error in a change of 23%, against a bar of 9% and 39% for predicting no change", "least_change_taken_as_resolved": "26%"}, "mean bond length": {"bar": "missed, with an error in a change of 2.7% among films, against a bar of 2% and 22% for predicting no change", "least_change_taken_as_resolved": "4%"}, "mean coordination number": {"bar": "missed, with an error in a change of 13% (15% among films), against a bar of 10% and 69% for predicting no change", "least_change_taken_as_resolved": "17%"}}}, "atoms_in_the_cell": {"B": 11, "Mg": 8, "O": 62, "P": 7, "Si": 10}, "density_g_per_cm3": 2.409, "youngs_modulus_gpa": 59.694, "mean_coordination": 3.972, "mean_bond_length_angstrom": 1.667, "formation_energy_ev_per_atom": -2.696, "bulk_modulus_gpa": 42.422, "shear_modulus_gpa": 23.586, "failures": [], "structure_from_the_learned_potential": {"cubic_cell_side_angstrom": 10.759, "positions_angstrom": {"B": [[0.999, 8.926, 1.576], [0.389, 9.538, 8.098], [2.302, 7.15, 2.638], [8.748, 9.799, 4.051], [8.655, 6.144, 8.262], [6.478, 4.527, 9.972], [2.463, 1.203, 4.162], [7.042, 3.302, 3.903], [6.086, 9.877, 9.614], [3.953, 0.095, 8.485], [10.096, 7.806, 4.651]], "Mg": [[1.882, 6.199, 5.387], [10.565, 0.573, 3.045], [4.677, 7.946, 3.72], [7.921, 3.803, 1.213], [2.653, 4.696, 2.746], [10.441, 0.231, 0.088], [5.898, 5.595, 2.295], [6.622, 0.3, 4.047]], "O": [[0.322, 10.033, 1.697], [1.696, 4.445, 4.483], [4.481, 4.095, 2.488], [2.546, 0.306, 2.905], [2.872, 6.747, 7.087], [2.245, 6.319, 1.482], [4.896, 10.078, 3.305], [8.901, 1.538, 9.898], [7.648, 3.84, 9.56], [2.603, 0.307, 5.248], [6.499, 5.003, 0.453], [1.735, 8.373, 2.631], [7.284, 4.258, 3.013], [3.46, 2.228, 4.04], [10.433, 3.562, 5.817], [9.749, 6.459, 9.074], [8.775, 5.319, 7.203], [2.984, 6.639, 3.679], [1.847, 1.794, 7.298], [1.443, 3.688, 1.666], [0.567, 8.038, 7.985], [8.039, 2.155, 7.496], [3.896, 1.471, 8.738], [5.444, 4.652, 9.077], [10.587, 1.772, 1.437], [8.688, 0.322, 3.696], [6.989, 9.231, 8.465], [6.503, 0.726, 5.881], [4.818, 10.047, 9.055], [10.242, 3.484, 3.211], [9.795, 4.09, 0.845], [7.566, 3.15, 5.15], [7.51, 9.142, 4.213], [4.567, 7.886, 5.647], [9.935, 9.158, 4.257], [6.015, 8.901, 10.664], [8.936, 7.009, 4.625], [6.314, 6.798, 3.946], [3.771, 9.781, 1.104], [3.033, 10.262, 7.684], [4.499, 1.338, 1.816], [7.318, 1.95, 1.031], [7.183, 7.778, 6.391], [4.931, 5.492, 6.604], [1.066, 1.782, 4.209], [1.44, 6.239, 9.598], [5.211, 7.509, 7.988], [4.917, 7.429, 1.827], [0.471, 7.321, 5.027], [10.027, 3.452, 8.452], [3.55, 7.672, 10.372], [6.668, 0.393, 9.946], [5.67, 3.026, 6.932], [6.094, 2.265, 3.566], [0.637, 10.126, 6.87], [7.485, 6.775, 8.606], [0.086, 10.096, 9.209], [8.58, 10.482, 0.724], [3.32, 3.725, 7.848], [0.567, 5.539, 7.39], [1.037, 8.272, 0.351], [1.865, 2.712, 9.682]], "P": [[2.656, 2.434, 8.492], [10.758, 3.282, 1.678], [6.724, 7.903, 7.835], [3.922, 10.734, 2.312], [7.797, 0.845, 0.139], [0.441, 6.636, 8.504], [4.312, 6.944, 6.764]], "Si": [[4.88, 4.185, 7.64], [8.614, 2.748, 8.847], [4.66, 8.4, 0.592], [6.92, 2.166, 6.321], [4.608, 2.575, 2.958], [2.11, 7.125, 0.056], [0.549, 3.341, 4.449], [1.986, 0.244, 6.702], [10.135, 4.366, 7.138], [7.441, 7.567, 4.722]]}}, "structure_relaxed_by_dft": {"cubic_cell_side_angstrom": 10.752, "positions_angstrom": {"B": [[1.011, 8.93, 1.555], [0.378, 9.534, 8.087], [2.31, 7.151, 2.635], [8.739, 9.798, 4.063], [8.646, 6.136, 8.264], [6.472, 4.544, 9.973], [2.46, 1.189, 4.142], [7.04, 3.303, 3.907], [6.094, 9.868, 9.603], [3.946, 0.089, 8.481], [10.108, 7.803, 4.648]], "Mg": [[1.894, 6.188, 5.39], [10.544, 0.553, 3.033], [4.68, 7.94, 3.73], [7.923, 3.813, 1.211], [2.656, 4.7, 2.742], [10.424, 0.248, 0.076], [5.899, 5.601, 2.294], [6.608, 0.286, 4.054]], "O": [[0.322, 10.031, 1.673], [1.709, 4.434, 4.485], [4.483, 4.097, 2.481], [2.551, 0.293, 2.882], [2.864, 6.77, 7.09], [2.246, 6.309, 1.479], [4.898, 10.07, 3.29], [8.892, 1.546, 9.898], [7.642, 3.854, 9.553], [2.6, 0.293, 5.228], [6.509, 5.025, 0.463], [1.747, 8.377, 2.616], [7.287, 4.256, 3.011], [3.458, 2.217, 4.018], [10.425, 3.551, 5.808], [9.747, 6.457, 9.064], [8.763, 5.32, 7.193], [2.991, 6.631, 3.679], [1.858, 1.794, 7.262], [1.449, 3.681, 1.67], [0.563, 8.03, 7.973], [8.012, 2.15, 7.503], [3.874, 1.467, 8.741], [5.422, 4.658, 9.092], [10.581, 1.774, 1.443], [8.671, 0.331, 3.706], [6.998, 9.219, 8.459], [6.466, 0.728, 5.882], [4.831, 10.041, 9.033], [10.242, 3.495, 3.203], [9.799, 4.084, 0.837], [7.541, 3.156, 5.165], [7.5, 9.135, 4.241], [4.575, 7.877, 5.65], [9.934, 9.157, 4.247], [6.022, 8.887, 10.654], [8.942, 7.009, 4.638], [6.314, 6.783, 3.959], [3.787, 9.77, 1.089], [3.019, 10.251, 7.681], [4.501, 1.333, 1.801], [7.305, 1.966, 1.026], [7.185, 7.761, 6.405], [4.905, 5.493, 6.623], [1.061, 1.77, 4.189], [1.446, 6.233, 9.575], [5.207, 7.51, 7.99], [4.922, 7.427, 1.839], [0.496, 7.318, 5.013], [10.017, 3.455, 8.44], [3.573, 7.643, 10.357], [6.669, 0.393, 9.948], [5.642, 3.029, 6.941], [6.09, 2.261, 3.564], [0.621, 10.127, 6.856], [7.466, 6.754, 8.61], [0.074, 10.088, 9.201], [8.57, 10.495, 0.74], [3.295, 3.721, 7.872], [0.564, 5.542, 7.375], [1.065, 8.269, 0.331], [1.808, 2.653, 9.657]], "P": [[2.634, 2.418, 8.484], [0.007, 3.28, 1.676], [6.721, 7.889, 7.842], [3.926, 10.722, 2.295], [7.79, 0.858, 0.144], [0.441, 6.634, 8.491], [4.305, 6.951, 6.773]], "Si": [[4.855, 4.188, 7.658], [8.604, 2.755, 8.843], [4.67, 8.382, 0.589], [6.889, 2.164, 6.332], [4.612, 2.573, 2.942], [2.126, 7.106, 0.046], [0.553, 3.333, 4.444], [1.981, 0.233, 6.684], [10.122, 4.367, 7.122], [7.442, 7.553, 4.74]]}}, "run_times": ["melt and quench on the learned potential PET-MAD-S 1.6 (with VASP's single points, to correct its pressure), 6 runs (96 to 100 atoms): 7,151 to 9,500 s each on 4 vCPUs (AMD EPYC).", "r²SCAN+rVV10 relaxation in VASP, 6 runs (96 to 100 atoms): 223 to 1,225 s each on 16 vCPUs (AMD EPYC).", "r²SCAN response to a field in VASP, 4 runs (96 to 100 atoms): 1,282 to 2,221 s each on 16 vCPUs (AMD EPYC).", "r²SCAN response to a field in VASP (again, by damped steps, as the Born charges had missed their sum rule), 2 runs (100 atoms): 1,286 to 2,002 s each on 16 vCPUs (AMD EPYC).", "r²SCAN+rVV10 force constants in VASP, 4 runs (96 to 100 atoms): 493 to 678 s each on 16 vCPUs (AMD EPYC).", "r²SCAN+rVV10 elastic constants in VASP, 6 runs (96 to 100 atoms): 718 to 1,944 s each on 16 vCPUs (AMD EPYC).", "HSE06 levels in VASP, 4 runs (96 to 100 atoms): 91 to 187 s each on 16 vCPUs (AMD EPYC, Intel Xeon).", "r²SCAN optical spectrum in VASP, 4 runs (96 to 100 atoms): 372 to 898 s each on 16 vCPUs (AMD EPYC, Intel Xeon)."]}